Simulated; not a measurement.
{"formula": "RuAs2", "space_group": "Pnnm", "property": "large polarons", "method": {"name": "r²SCAN, by Fröhlich's model and Feynman's solution of it, from the band masses, the Born charges and the vibrations at Γ", "program": "dft", "known_error": "In our tests on six simple semiconductors and halides, the electrons' coupling lay within 20% of the value that follows from measurements in five (listed by Devreese, arXiv:cond-mat/0004497) and was half of it in CuCl (whose measured phonon we took from memory), and holes, edges of d or f bands and compounds of Pb, Bi or Po weren't tested."}, "notes": ["Spin–orbit coupling is left out. Where the edge is made of the p, d or f levels of As, it can change a mass severalfold, and the other values change with the mass.", "Masses are in electron masses, at the polar phonons' energy from each band edge, and α is the Fröhlich coupling. The model leaves out short-range forces, which can trap a carrier whatever its α.", "Here k is in the reciprocal vectors of the cell that is given."], "caution": "Some of these results are doubtful; see the notes after them.", "values": {"electron_frohlich_coupling": 0.344, "electron_polaron_binding_meV": 12, "electron_polaron_mass_m_e": 0.82, "hole_frohlich_coupling": 0.216, "hole_polaron_binding_meV": 7.5, "hole_polaron_mass_m_e": 0.33, "mean_longitudinal_polar_phonon_meV": 35}, "structure": {"cell": {"a": 5.435, "b": 6.202, "c": 3.001}, "sites": [["Ru", "2a", 0, 0, 0], ["As", "4g", 0.1708, 0.3667, 0]], "relaxed_in": "r²SCAN", "starting_structure": "a measured one from the Crystallography Open Database"}, "ground_state": {"method": "r²SCAN", "program": "dft", "energy_above_hull_meV_per_atom": 0, "magnetic_order": "none"}, "notes_on_the_results": {"notes": ["ε∞ is 19.77 and ε₀ is 31.7, and 1/ε∞ − 1/ε₀, as a mean over directions, is 0.0194. The longitudinal polar modes that screen most lie between 28 and 38 meV.", "Electrons, at a point near k = (0, 0, 0.25): the conductivity mass is 0.76, and α uses ⟨√m⟩² = 0.85. Summed over the polar modes, α is 0.34, and with a mean phonon of 35 meV the length √(ħ/2mω) is 11.4 Å. The polaron is bound by 12.0 meV, and its mass is 0.82. With the band's anisotropy, the coupling is taken to add to the polaron's mass as α = 0.41 would in a round band. By direction and band, the masses run from about 0.45 to 2.4 or more, so one mass stands for them only roughly.", "Holes, at a point near k = (0.5, 0.5, 0.16): the conductivity mass is 0.32, and α uses ⟨√m⟩² = 0.32, over 2 bands. Summed over the polar modes, α is 0.22, and with a mean phonon of 35 meV the length √(ħ/2mω) is 18.5 Å. The polaron is bound by 7.5 meV, and its mass is 0.33. By direction and band, the masses run from about 0.18 to 0.66 or more, so one mass stands for them only roughly. Another valley, 0.09 eV further from the gap, is left out.", "With so narrow a calculated gap, ε∞ and a light band's mass can be far off, and the polarons' values with them.", "The remaining notes are on the crystal's structure and ground state.", "At its size, the gap in r²SCAN is typically 20 to 40% too narrow, by our tests, and can be under half the real one."]}, "run_times": {"this_property": ["r²SCAN DFPT Γ-point phonons, permittivity and Born charges with their ground state (6 atoms, 224 k-points, 896-point k-mesh for the field's response in a reduced basis): 5.6 min on 16 vCPUs (Intel Xeon).", "r²SCAN single point with band energies, 7 runs (6 atoms, 224 k-points): from 4 s (bands at 11 k-points) to 21 s (bands at 197 k-points) on 4 vCPUs, summing to 68 s.", "Together these used 94 vCPU-minutes."]}}